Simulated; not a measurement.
{"formula": "ScNbSnC", "space_group": "P-6m2", "property": "Bader charges", "method": {"name": "r²SCAN, with Bader's analysis of the density", "program": "our DFT code", "known_error": "In our tests on over 100 crystals, our DFT code's and VASP's mean charges of an element differed by 0.01 e in the median, and by about 0.3 e at most, in perchlorates, where our DFT code's match a calculation with all the electrons."}, "notes": ["Sites are numbered by element in the order of the structure's list, and are given only where an element's atoms differ by 0.05 e or more.", "A Bader charge is not an oxidation state: in a salt it's usually smaller, and in an alloy it also counts how the atoms share the space.", "Our own script averages the atoms' charges, and gives any maximum of the density on a bond between two like atoms of a non-metal or metalloid to those atoms.", "Electrons between the atoms, as in an electride, count as an atom's unless the density has a maximum there.", "The values leave out spin–orbit coupling."], "caution": "The crystal's structure or ground state is in some doubt; see the notes after the results.", "values": {"mean_charges_e": {"Sc": 1.57, "Nb": 1.3, "Sn": -0.86, "C": -2.01}, "charges_of_unlike_sites_e": {"Sn1": -0.67, "Sn2": -1.04}, "mean_basin_volumes_Å3": {"Sc": 10.6, "Nb": 14.3, "Sn": 27.3, "C": 14.2}}, "structure": {"cell": {"a": 3.264, "c": 14.402}, "sites": [["Sc", "2g", 0, 0, 0.3283], ["Nb", "2h", "1/3", "2/3", 0.1596], ["Sn", "1a", 0, 0, 0], ["Sn", "1d", "1/3", "2/3", 0.5], ["C", "2i", "2/3", "1/3", 0.2412]], "relaxed_in": "r²SCAN", "starting_structure": "a calculated one from the Open Quantum Materials Database"}, "ground_state": {"method": "r²SCAN", "program": "our DFT code", "energy_above_hull_meV_per_atom": 28, "magnetic_order": "none"}, "notes_on_the_results": {"notes": ["The remaining notes are on the crystal's structure and ground state.", "Another structure of this formula, one from OQMD in space group P6_3mc, lies 11 meV per atom below the crystal."]}, "run_times": {"this_property": ["Our DFT code, r²SCAN single point with Bader charges (8 atoms, 900 k-points): 24 s on 4 vCPUs (AMD EPYC)."]}}